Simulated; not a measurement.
{"formula": "Sc5Ir4Ag", "space_group": "P4/mmm", "property": "surface energy and work function", "of": {"face": "(1 0 1)", "termination": "ScIr, with ScIr at 0.60 Å and ScAg at 1.23 Å beneath it as cut"}, "method": {"name": "r²SCAN on a slab", "program": "dft", "known_error": "In our r²SCAN tests, work functions were 0.2 eV too low on average and up to 0.7 (37 faces of 16 crystals), and five elements' mean surface energies within 21% of measurement; compounds' are untested."}, "notes": ["The surface stress is rough: in our test on one face of a metal, it went from 0.8 to 1.9 N/m with the mesh and the thickness.", "The slab is bare and stoichiometric. A learned potential (PET-OMat) chose its cut and starting positions, from which r²SCAN relaxed it. A reconstruction may have been missed, and no other thickness was tried.", "The values leave out spin–orbit coupling."], "caution": "Some of these results are doubtful; see the notes after them.", "values": {"surface_energy_J_per_m2": 2.22, "work_function_eV": 3.71, "tensile_surface_stress_averaged_over_directions_N_per_m": 0.9, "outer_atoms_move_out_from_slab_middle_A": {"Sc": -0.14, "Ir": -0.27}}, "structure": {"cell": {"a": 3.179, "c": 17.065}, "sites": [["Sc", "1a", 0, 0, 0], ["Sc", "2g", 0, 0, 0.1916], ["Sc", "2g", 0, 0, 0.3843], ["Ir", "2h", 0.5, 0.5, 0.0963], ["Ir", "2h", 0.5, 0.5, 0.2906], ["Ag", "1d", 0.5, 0.5, 0.5]], "relaxed_in": "r²SCAN", "starting_structure": "a calculated one from the Open Quantum Materials Database", "slab": {"atoms": 40, "thickness_A": 12.5, "surface_cell": {"a": 3.18, "b": 17.36, "gamma": 90.0}}}, "ground_state": {"method": "r²SCAN", "program": "dft", "energy_above_hull_meV_per_atom": 0, "magnetic_order": "none"}, "notes_on_the_results": {"notes": ["The final run, on a finer mesh than the relaxation's, leaves forces of up to 0.11 eV/Å, so the moves are rough.", "The cut breaks 29.0 Sc–Ir (2.76 to 2.81 Å), 9.1 Sc–Sc (3.18 Å), 7.2 Ir–Ir (3.18 Å), 7.2 Sc–Ag (2.99 Å) and 1.8 Ag–Ag (3.18 Å) bonds per nm², for the two new faces together."]}, "run_times": {"this_property": ["The learned potential PET-OMat, first guess at the structure, which DFT may not use (10 atoms): 11 s on 4 vCPUs (AMD EPYC).", "The learned potential PET-OMat, screening and relaxations of candidate slabs, 3 runs (at most 112 atoms): from 26 s (1 face) to 1.9 min (15 faces) on 16 vCPUs, summing to 3.3 min.", "r²SCAN relaxation in a fixed cell, 4 runs (cell with vacuum): from 19 s (10 atoms, 144 k-points, 4 steps) to 2.7 min (40 atoms, 36 k-points, 7 steps) on 16 vCPUs, summing to 5.7 min.", "r²SCAN single point (10 atoms, 289 k-points, cell with vacuum): 70 s on 4 vCPUs (Intel Xeon).", "r²SCAN single point, 6 runs: from 23 s (10 atoms, 1,156 k-points) to 3.0 min (40 atoms, 68 k-points, cell with vacuum) on 16 vCPUs (Intel Xeon), summing to 9.6 min.", "Together these used 5.0 vCPU-hours.", "These runs were for 4 cuts of its faces together."]}}